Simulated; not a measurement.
{"formula": "BiInSe3", "space_group": "R3m", "property": "second-order optical susceptibility", "method": {"name": "r²SCAN perturbation theory to third order, for the electrons at low frequency with the ions held, on the structure from r²SCAN+rVV10", "program": "The DFT code, with our own scripts for the figures over directions", "known_error": "In our tests on CdTe, ZnGeP₂, GaAs and ZnO, whose gaps in r²SCAN are under 1.5 eV, the largest entries were 1.2, 1.2, 1.35 and 3.2 times those measured with infrared light (ZnO's by Zu et al., arXiv:2304.14532), and a smaller entry was far rougher."}, "notes": ["The response has local fields but no excitons, and keeps r²SCAN's own gap, which is about 1.1 eV on its k-mesh, though a mesh can miss the band edges.", "d is half of χ⁽²⁾, in Voigt's notation with x along a and z along c. Symmetry, and Kleinman's at low frequency, gives the entries that aren't listed, and all change sign in the inverted crystal.", "A powder's d is Kurtz and Perry's root mean square over orientations, which ignores phase matching. The largest d is a size, without its sign.", "If spin–orbit coupling, which this response leaves out, makes the real gap narrower than r²SCAN's is without it, the electrons' response is probably larger, and if it closes or inverts the gap these values don't hold.", "Where a cation has a lone pair, as Pb, Bi and Sn can, r²SCAN can greatly overstate the polar distortion, as it did in PbTiO₃ and Sn₂P₂S₆.", "The tests that give the known error had no compound of Bi.", "The remaining notes are on the crystal's structure and ground state.", "The ground state's two gaps alone don't show whether spin–orbit coupling has inverted the bands.", "Without spin–orbit coupling, the gap in r²SCAN+rVV10 of a compound of Pb, Bi or Po can be far wider than the real one, as it is in PbTe and Bi₂Te₃.", "With spin–orbit coupling a gap in r²SCAN+rVV10 is usually too narrow, unless the bands are inverted, so it needn't be nearer the real one than the gap without."], "values": {"powder_d_pm_per_V": 45.7, "largest_d_with_pump_and_harmonic_polarised_alike_pm_per_V": 60.6, "light_polarised_for_that_d": "along c", "d_pm_per_V": {"d33": 60.6, "d22": 35.8, "d31": 22.3}, "refractive_indices_for_light_polarised": {"across c": 3.626, "along c": 3.124}, "miller_ratio_pm_per_V": 0.034}, "structure": {"cell": {"a": 4.046, "c": 28.743}, "sites": [["Bi", "3a", 0, 0, 0], ["In", "3a", 0, 0, 0.2021], ["Se", "3a", 0, 0, 0.3886], ["Se", "3a", 0, 0, 0.5968], ["Se", "3a", 0, 0, 0.8232]], "relaxed_in": "r²SCAN+rVV10", "starting_structure": "a calculated one from the Materials Project"}, "ground_state": {"method": "r²SCAN+rVV10", "program": "dft", "energy_above_hull_meV_per_atom": 4, "magnetic_order": "none"}, "notes_on_the_results": {"notes": ["Miller's ratio is the powder's d over the cube of the mean linear susceptibility. The run bounds its own numerical error at 0.47 pm/V in an entry of d."]}, "run_times": {"this_property": ["r²SCAN DFPT Raman tensors and χ⁽²⁾ with their ground state (5 atoms, 6×6×6 k-mesh, 12×12×12 k-mesh for the density and further k-points of its own for the field's response): 2.9 min on 16 vCPUs (AMD EPYC)."]}}